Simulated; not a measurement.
{"formula": "Pd8Ga2P", "space_group": "C2/m", "property": "optical response and colour of a metal", "method": {"name": "r²SCAN", "program": "dft", "known_error": "In our tests on 21 metals, its reflectance near 633 nm missed the measured one by 4 percentage points in the median, but by 19 to 28 in copper, TiN and AuAl₂, and in an earlier test by 38 in VN."}, "notes": ["The spectrum is that of independent particles, without local fields or spin–orbit coupling. The free electrons' damping isn't calculated, but taken as 0.1 eV. The transitions between bands are smeared by 0.1 eV, and their lifetimes, which would smooth peaks and dips, are left out.", "A reflectance is a flat surface's at normal incidence, and the colour is that of its mirror reflection in daylight. They and ε are means over polarisations. The film is free-standing and has that mean ε, and the sunlight is AM1.5G. The sphere is far smaller than the wavelength, and a value for a range is a mean over photon energy.", "The lowest plasmon is taken as the first energy at which ε₁ rises through zero with an ε₂ under 2, or under 5 if that zero is sharp."], "values": {"unscreened_plasma_energy_of_free_electrons_eV": 3.55, "least_unscreened_plasma_energy_over_polarisations_eV": 2.82, "polarisation_of_plasmon_and_onset": "in the direction in which the crystal conducts best", "lowest_plasmon_eV": null, "interband_onset_eV": null, "reflectance_percent": {"450 nm": 49, "550 nm": 54, "633 nm": 58, "650 nm": 58}, "permittivity_at_633_nm": {"ε1": -4.1, "ε2": 20}, "interband_ε2": {"0.5 eV": 77, "0.75 eV": 55, "1 eV": 33, "1.25 eV": 28, "1.5 eV": 24, "2 eV": 19, "3 eV": 12, "5 eV": 6.3}, "plasmonic_quality_−ε1/ε2_at_633_nm": 0.21, "colour_CIELAB": {"L*": 79, "a*": 1, "b*": 5, "C*": 5}, "sunlight_absorbed_by_an_opaque_piece_percent": 40, "daylight_through_a_10_nm_film_percent": 27, "width_of_hyperbolic_range_eV": 0.0, "absorption_of_a_small_sphere_in_water_um2_per_um3": {"400 to 700 nm": 18, "700 to 1350 nm": 5.4}, "mean_interband_ε2_from_800_to_2500_nm": 40}, "structure": {"cell": {"a": 15.275, "b": 4.101, "c": 5.444, "beta": 106.76}, "sites": [["Pd", "4i", 0.098, 0, 0.4262], ["Pd", "4i", 0.149, 0, 0.9612], ["Pd", "4i", 0.2861, 0, 0.6983], ["Pd", "4i", 0.4775, 0, 0.2286], ["Ga", "4i", 0.3173, 0, 0.2773], ["P", "2a", 0, 0, 0]], "relaxed_in": "r²SCAN", "starting_structure": "a calculated one from the Alexandria database"}, "ground_state": {"method": "r²SCAN", "program": "dft", "energy_above_hull_meV_per_atom": 24, "magnetic_order": "none"}, "notes_on_the_results": {"notes": ["The free electrons' plasma energy is 3.55 eV (4.4 along b, 3.2 at 9° from c and 2.8 nearly perpendicular to the bc plane). The plasmon is given for light polarised in the direction in which the crystal conducts best. That polarisation's ε₁ first rises through zero at 6.77 eV, but with an ε₂ of 4.2 that is too damped to count as a plasmon. With such a loss a zero counts only if its width is under a fifth of its energy, and this one's width is 6.66 eV. That polarisation has no plasmon up to 24 eV.", "For light polarised in the direction in which the crystal conducts best, the ε₂ of the transitions between bands is already over 1 at 0.3 eV, the lowest energy that is looked at, so no onset is given.", "At 633 nm, depending on the polarisation, the reflectance runs from 55 to 60%, a contrast of 5 points.", "The absorption of a small sphere of it in water has no strong, clear peak between 0.5 and 5 eV, but rises to 72 μm² per μm³ by 5 eV. The sphere's plasmon needs ε₁ near −3.5 and a small ε₂.", "From 5.88 eV to 6.76 eV, ε₁ is negative for one polarisation and positive for another, and that is the widest of several such stretches. But to count as hyperbolic it has to be larger in size than ε₂ in both, and no such range is 0.05 eV wide. Within that stretch it comes nearest at 6.16 eV, where ε is −0.40 + 4.9i along b and 0.37 + 4.5i at 29° from c."]}, "run_times": {"this_property": ["r²SCAN single point with independent-particle optics (11 atoms, 405 k-points, 180 bands, k·p interpolation between the k-points): 2.1 min on 16 vCPUs (Intel Xeon)."]}}